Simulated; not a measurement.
{"formula": "Mn3Co", "space_group": "P4/mmm", "property": "electric field gradients and quadrupole couplings", "method": {"name": "r²SCAN", "program": "dft", "known_error": "In our tests on 74 crystals, none a known magnet or with a U, 83 quadrupole couplings lay typically 10% from the measured ones, but small ones can be far off, and in four salts with nearly degenerate d orbitals Fe's Mössbauer splittings were mostly 1.6 to 3 times too large."}, "notes": ["The gradients are for atoms at rest. Vzz is the tensor's principal value of largest size. A coupling is the size of eQVzz/h, for the isotope's tabulated quadrupole moment Q (Stone, IAEA, INDC(NDS)-0833, 2021). A site's number counts its element's sites in the structure's order.", "The gradients are those of the magnetic state, whose order, uneven filling of the orbitals or slight distortion can give a site a gradient or an asymmetry that the structure's symmetry forbids. Where it makes a site's atoms differ, the largest is given. An NQR line leaves out the hyperfine field of that order, which would split it.", "The remaining notes are on the crystal's structure and ground state.", "r²SCAN puts the magnetic metals Cr, Fe and Co too low in energy beside many of their compounds, so one that has been made can seem unstable, most of all where that element is among its competing phases.", "r²SCAN can give a metal moments that are too large, or that the real one lacks, and can choose the wrong order.", "r²SCAN's large moments on Mn made several metals' volumes over 5% too large in our tests."], "caution": "Some of these results are doubtful; see the notes after them.", "values": {"sites": {"Mn1": {"Vzz_1e21_V_per_m2": -0.6, "asymmetry": 0.0, "isotope": "55Mn", "quadrupole_coupling_size_MHz": 4.82, "highest_NQR_line_MHz": 1.45}, "Mn2": {"Vzz_1e21_V_per_m2": -2.4, "asymmetry": 0.47, "isotope": "55Mn", "quadrupole_coupling_size_MHz": 19.2, "highest_NQR_line_MHz": 5.53}, "Co": {"Vzz_1e21_V_per_m2": -1.01, "asymmetry": 0.0, "Vzz_axis": "along c", "isotope": "59Co", "quadrupole_coupling_size_MHz": 10.2, "highest_NQR_line_MHz": 2.19}}}, "structure": {"cell": {"a": 4.049, "c": 3.153}, "sites": [["Mn", "1a", 0, 0, 0], ["Mn", "2e", 0, 0.5, 0.5], ["Co", "1c", 0.5, 0.5, 0]], "relaxed_in": "r²SCAN", "starting_structure": "a calculated one from the Alexandria database"}, "ground_state": {"method": "r²SCAN", "program": "dft", "energy_above_hull_meV_per_atom": 73, "magnetic_order": "ferrimagnetic"}, "notes_on_the_results": {"notes": ["By Löwdin's projections, Co's d orbitals hold 7.86 electrons, and dxy + dx²−y² − (dxz + dyz)/2 − dz² is +0.01, with z along the axis of Vzz. These counts move charge from anions to cations, so they compare only between sites with like neighbours, and to about 0.03 electron. A positive imbalance makes Vzz more positive, but uneven p orbitals, which aren't counted, often outweigh it.", "At Mn1 and Mn2, a coarser mesh of k-points may change the gradient by up to a quarter, or by 0.04 × 10²¹ V/m² where it is small.", "The remaining notes are on the crystal's structure and ground state.", "The crystal's relaxation moved far from the starting structure.", "The crystal's relaxation began in space group Pmm2 with 4 atoms in the primitive cell, and ended within 0.03 Å of the higher symmetry of space group P4/mmm.", "Another structure of this formula, one from the Materials Project in space group Cmcm, lies 9 meV per atom below the crystal."]}, "run_times": {"this_property": ["r²SCAN single point with electric field gradients, 2 runs (4 atoms, spin-polarised): 37 s (7,056 k-points) and 61 s (18,816 k-points) on 16 vCPUs (AMD EPYC).", "r²SCAN single point (4 atoms, 3,960 k-points, spin-polarised): 2.2 min on 4 vCPUs (AMD EPYC).", "Together these used 35 vCPU-minutes."]}}